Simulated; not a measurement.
{"subject": "Diffusion of one Ni adatom on Fe(100)", "series": ["Adatoms on Fe(100), in which the adatom changes", "Ni adatoms on metals' bcc (100) faces, in which the substrate's metal changes"], "method": {"RPBE": "Plane-wave PAW in the DFT code, with a cutoff of 420 eV (the middle of a smooth one), 3 × 3 k-points centred on Γ, Gaussian smearing of 0.15 eV extrapolated to zero, and a dipole correction. Spin is collinear, with a free moment. Each site and saddle is converged to 0.03 eV/Å on DFT's own forces, and each saddle's DFT curvature along its path is negative or nearly zero, unless a doubt says otherwise. Forces had an SCF tolerance of 1e-6 eV an atom, which is looser than the default. Each energy had the default, and the program's search for lower electronic states. In a magnetic slab that search keeps the order of the slab's moments.", "r²SCAN+rVV10": "Converged in the same way at its own lattice constant (-0.2%), with a cutoff of 510 eV. Its points began at RPBE's, and it had no search of its own for other sites or paths.", "search": "The learned potential PET-OMat-S v1.0.0, corrected to this case's 21 RPBE points, proposed the structures. From 5 unlike places it found 1 site and traced 2 paths between sites, and 2 exchanges with one surface atom, of which DFT followed the lowest if it came within about 0.6 eV of the hops. Every energy here is DFT's, but which sites a saddle joins, and the stability of each point in other directions, rest on that corrected potential.", "left_out": "The energies have no zero-point or thermal part, and no spin–orbit coupling. The cell is neutral, and the surface has no defects but those named."}, "known_errors": ["Against 87 measured barriers on flat faces, mostly of metals, r²SCAN+rVV10's median error is 26% (0.08 eV), more often too high than too low, which misses our mark of 20%. Between cases that share an adatom or a substrate and differ by over 0.1 eV, it has the right order in 169 of 186 pairs, with a mean error of 47% of the mean difference. The measurements have errors too, and those of different laboratories sometimes differ severalfold. On the 67 that all three have, the median errors are 25% in r²SCAN+rVV10, 26% in PBEsol and 19% in RPBE.", "Against 26 measured adsorption energies of metal atoms, nearly all on metals, r²SCAN+rVV10's median error is 26% (0.53 eV; always guessing the measured median gives 15%), and it binds too strongly in 21. That misses our mark of 10%.", "A harder search from other starts, begun on another potential, was made for 24 random cases of this sort. It changed none of 31 barriers by over 0.03 eV, and 2 more had a value in only one of the searches. Rearranged structures are only met by chance, and it met one over 0.1 eV below the usual search's lowest in 1 of those cases. In one its lowest site was 1.6 eV (20%) higher.", "In 15 random cases on flat metals, two more layers with a finer k-mesh and more vacuum changed barriers by a mean of 0.01 eV (2% of their mean size) and at most 0.03 eV, and adsorption energies by a mean of 0.04 eV (1% or less of their mean size) and at most 0.14 eV. In 1 case the larger cell gave no barrier. In one more the two cells' lowest sites were unlike structures, 2.8 eV apart.", "In 11 random cases on flat metals, a wider cell changed barriers by a mean of 0.01 eV (3% of their mean size) and at most 0.07 eV, and adsorption energies by a mean of 0.04 eV (1% of their mean size) and at most 0.11 eV. In one more the two cells' lowest sites were unlike structures, 1.1 eV apart."], "meanings": "An adsorption energy is from the clean slab and the free atom, and is negative where the atom binds. A barrier for hopping is the highest saddle on the lowest route that was found from the adatom's lowest site to a copy of it, less that site's energy. A structure counts as rearranged, and not as a site, if an atom of the slab has left its place, or if the adatom lies over 2 Å below where it would touch the slab from above (by covalent radii). In an exchange the adatom takes a surface atom's place, and that atom becomes the adatom. Its barrier also counts from the lowest site.", "energies_eV": {"barrier for hopping, in the easiest direction": {"RPBE": 0.915, "r²SCAN+rVV10": 1.025}, "barrier for exchange with a surface atom": {"RPBE": 0.809, "r²SCAN+rVV10": 0.937}, "adsorption energy": {"RPBE": -4.024, "r²SCAN+rVV10": -4.436}}, "rates_per_second": {"about": "At 25, 100, 250 and 400 °C, for crossing one copy of that saddle from the site that its barrier counts from, by transition-state theory with no tunnelling or recrossing. Every method takes RPBE's prefactors, which treat the adatom alone, on a held slab, as a quantum harmonic oscillator. The prefactors haven't been checked against measurements, and an error of 0.1 eV in a barrier changes a rate 49-fold at 25 °C and 5.6-fold at 400 °C.", "hopping, in the easiest direction": {"prefactor": "3.0e12, 3.0e12, 3.0e12, 3.0e12 (from vibrations of 4.2, 4.2 and 5.4 THz at the site, and 5.0 and 6.2 THz across the saddle)", "RPBE": "1.0e-3, 1.3e0, 4.7e3, 4.3e5", "r²SCAN+rVV10": "1.4e-5, 4.4e-2, 4.1e2, 6.4e4"}, "exchange with a surface atom": {"prefactor": "3.0e12, 3.0e12, 3.0e12, 3.0e12 (assumed to be that for hopping in the easiest direction, so these rates may be tenfold off or more)", "RPBE": "6.4e-2, 3.6e1, 4.9e4, 2.7e6", "r²SCAN+rVV10": "4.4e-4, 6.7e-1, 2.9e3, 2.9e5"}}, "routes_in_RPBE": {"barrier for hopping, in the easiest direction": "Routes of this height span the whole plane. On the corrected potential one of them has 1 move, of 2.9 Å, and advances by (2.9, 0.0) Å.", "barrier for exchange with a surface atom": "On the corrected potential the Fe atom that is pushed out ends 3.9 Å from where the adatom was."}, "sites_and_saddles_in_RPBE": {"lowest site": {"place": "a fourfold hollow", "nearest_neighbours_A": "4 Fe at 2.42, 1 Fe at 2.77", "height_over_the_clean_slab's_outermost_atom_A": 1.35, "most_displaced_atom_of_the_slab": "Fe, by 0.03 Å", "adatom's_Bader_charge_e": -0.36, "adatom's_Hirshfeld_moment_muB_along_the_top_layer's": 1.08, "change_in_the_work_function_eV": 0.01, "atoms_around_the_adatom_A": "Ni 0.00 0.00 0.00; Fe 1.43 -1.43 -1.32; Fe 1.43 1.43 -1.32; Fe -1.43 -1.43 -1.32; Fe -1.43 1.43 -1.32; Fe 0.00 0.00 -2.77; Fe 2.86 0.00 -2.77; Fe 0.00 -2.86 -2.77; Fe 0.00 2.86 -2.77; Fe -2.87 0.00 -2.77"}, "saddle of the hop": {"energy_over_the_lowest_site_eV": 0.915, "place": "a bridge", "nearest_neighbours_A": "2 Fe at 2.22", "height_over_the_clean_slab's_outermost_atom_A": 1.17, "most_displaced_atom_of_the_slab": "Fe, by 0.43 Å", "adatom's_Bader_charge_e": -0.25, "adatom's_Hirshfeld_moment_muB_along_the_top_layer's": 0.95, "change_in_the_work_function_eV": 0.07, "adatom's_rough_share_of_the_motion_along_the_path": 0.93, "atoms_around_the_adatom_A": "Ni 0.00 0.00 0.00; Fe 0.00 -1.86 -1.21; Fe 0.00 1.86 -1.21; Fe -1.36 0.00 -2.50; Fe 1.36 0.00 -2.50; Fe -2.73 -1.45 -1.12; Fe 2.73 1.45 -1.12; Fe -2.73 1.45 -1.12; Fe 2.73 -1.45 -1.12"}, "saddle of the exchange": {"energy_over_the_lowest_site_eV": 0.809, "nearest_neighbours_A": "1 Fe at 2.30, 1 Fe at 2.38, 2 Fe at 2.39", "height_over_the_clean_slab's_outermost_atom_A": 0.62, "most_displaced_atom_of_the_slab": "Fe, by 1.37 Å, with its neighbours 1 Fe at 2.34, 1 Ni at 2.38, 2 Fe at 2.42, 1 Fe at 2.71 Å", "adatom's_Bader_charge_e": -0.39, "adatom's_Hirshfeld_moment_muB_along_the_top_layer's": 0.84, "change_in_the_work_function_eV": 0.15, "adatom's_rough_share_of_the_motion_along_the_path": 0.43, "atoms_around_the_adatom_A": "Ni 0.00 0.00 0.00; Fe 0.61 0.61 -2.13; Fe -1.68 -1.68 0.05; Fe -0.86 2.16 -0.58; Fe 2.16 -0.86 -0.58; Fe 1.95 1.95 -0.61; Fe -2.18 0.49 -1.90; Fe 0.49 -2.18 -1.90; Fe -0.84 -0.84 -3.57; Fe -2.28 -2.29 -2.14; Fe -0.85 -3.87 -0.56; Fe -3.87 -0.85 -0.56; Fe 0.61 3.45 -2.06; Fe 3.45 0.61 -2.06; Fe -0.85 2.02 -3.51; Fe 2.02 -0.85 -3.51"}, "end of the exchange": {"nearest_neighbours_A": "1 Fe at 2.36, 2 Fe at 2.46, 1 Fe at 2.47, 1 Fe at 2.48, 2 Fe at 2.72", "height_over_the_clean_slab's_outermost_atom_A": -0.03, "most_displaced_atom_of_the_slab": "Fe, by 2.33 Å, with its neighbours 1 Ni at 2.36, 2 Fe at 2.41, 1 Fe at 2.44, 1 Fe at 2.77 Å", "place": "in the place of the atom that it pushed out", "adatom's_Bader_charge_e": -0.33, "adatom's_Hirshfeld_moment_muB_along_the_top_layer's": 0.81, "change_in_the_work_function_eV": 0.0, "atoms_around_the_adatom_A": "Ni 0.00 0.00 0.00; Fe -1.36 -1.36 1.37; Fe 1.42 -1.44 -1.41; Fe -1.44 -1.43 -1.40; Fe -1.44 1.42 -1.41; Fe 1.43 1.43 -1.43; Fe 2.72 0.03 0.05; Fe 0.03 2.72 0.05; Fe -0.01 -2.87 0.06; Fe -2.87 -0.01 0.06; Fe -0.01 -0.01 -2.90; Fe -2.83 -2.82 0.07; Fe 2.83 2.84 0.01; Fe 2.83 -2.85 0.01; Fe -2.85 2.83 0.01; Fe 2.86 -0.01 -2.88; Fe 0.00 -2.87 -2.87; Fe -0.01 2.86 -2.88; Fe -2.87 0.00 -2.87"}}, "clean_surface": {"work_function_eV": {"RPBE": 3.71, "r²SCAN+rVV10": 3.82}, "top_layer's_d_band_centre_from_the_Fermi_level_eV": {"RPBE": {"Fe": -1.15}}, "largest_Hirshfeld_moment_of_an_atom_muB": {"RPBE": 3.12, "r²SCAN+rVV10": 3.29}}, "free_atom": {"moment_muB": {"RPBE": 2.0, "r²SCAN+rVV10": 2.0}}, "run_times": ["r²SCAN+rVV10 relaxation of a bulk metal in the DFT code (1 atoms): 10 s on 8 vCPUs (AMD EPYC).", "r²SCAN+rVV10 relaxation of a clean slab (96 atoms): 678 s on 16 vCPUs (AMD EPYC).", "RPBE relaxation of a bulk metal in the DFT code (1 atoms): 7 s on 8 vCPUs (AMD EPYC).", "RPBE relaxation of a clean slab, 2 runs (96 atoms): 72 to 321 s each on 16 vCPUs (AMD EPYC).", "search for sites and paths on the learned potential PET-OMat-S v1.0.0 (97 atoms): 135 s on 8 vCPUs (AMD EPYC).", "RPBE single points that steer the search in the DFT code, 5 runs (97 atoms): 12 to 20 s each on one H100.", "search for sites and paths on the learned potential PET-OMat-S v1.0.0, corrected to the DFT points so far, 3 runs (97 atoms): 111 to 198 s each on 8 vCPUs (AMD EPYC, Intel Xeon).", "RPBE points that settle a minimum, and its search for lower states, in the DFT code, 2 runs (97 atoms): 34 to 54 s each on one H100.", "RPBE points that settle a saddle, and its search for lower states, in the DFT code, 2 runs (97 atoms): 44 to 53 s each on one H100.", "RPBE single point of a clean slab, with the search for lower states, in the DFT code (96 atoms): 370 s on 16 vCPUs (AMD EPYC).", "RPBE states of a free atom in the DFT code (1 atoms): 18 s on 8 vCPUs (AMD EPYC).", "RPBE single points for the adatom's vibrations in the DFT code, 2 runs (97 atoms): 33 to 37 s each on one H100.", "r²SCAN+rVV10 single point of a clean slab, with the search for lower states, in the DFT code (96 atoms): 722 s on 16 vCPUs (AMD EPYC).", "r²SCAN+rVV10 states of a free atom in the DFT code (1 atoms): 150 s on 8 vCPUs (AMD EPYC).", "r²SCAN+rVV10 points that settle a minimum, and its search for lower states, in the DFT code (97 atoms): 53 s on one H100.", "r²SCAN+rVV10 points that settle a saddle, and its search for lower states, in the DFT code, 2 runs (97 atoms): 67 to 72 s each on one H100."]}